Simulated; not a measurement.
{"formula": "TmCuB5O10", "space_group": "Ibam", "property": "infrared spectrum", "method": {"name": "r²SCAN, from the harmonic vibrations at Γ and the Born charges, with those charges from Berry phases, and with the electronic permittivity in HSE06", "program": "our DFT code", "known_error": "In our tests of r²SCAN on 200 measured infrared and Raman lines of 41 crystals, half of the frequencies were within 1.6% and nine in ten within 7%, soft ones worst, but no intensity was compared with a measurement; none of those tests used our PAW files with 4f in the core or was on a magnet."}, "notes": ["In our tests HSE06's electronic permittivity was 5% below the measured one in MnO, and 7 to 25% below PBEsol+U's in four oxides.", "By symmetry, the optical modes are 11Ag + 13B1g + 12B2g + 12B3g, seen in Raman spectra alone; 12B1u + 14B2u + 14B3u, seen in infrared spectra alone; and 11Au, seen in neither.", "Only a few kinds of bond are examined in naming a mode's motion, so it may also stretch others.", "The magnetic order has less symmetry than the atoms, and the modes are averaged over its domains, so any splitting that it causes is left out.", "The lines are at their harmonic, transverse frequencies. Stability away from Γ wasn't calculated. Intensities are areas, averaged over directions and for a mole of the formula as it's written. A relative one has the largest as 100, and is null where symmetry forbids the line. Brackets give the direction of the field that is absorbed. Only the main shares of the kinetic energy are given.", "The remaining notes are on the crystal's structure and ground state.", "Tm is calculated as trivalent, with its 4f electrons held in the core, so their moment and levels are left out. Its PAW file is pslibrary's, regenerated with an added f projector that was set by agreement with VASP.", "Tm's empty 4f level may really lie below the conduction band, and narrow the gap.", "r²SCAN can choose the wrong magnetic order, or give one to a crystal that really has none."], "caution": "The crystal's structure or ground state is in some doubt; see the notes after the results.", "structure": {"cell": {"a": 6.164, "b": 8.478, "c": 12.6}, "sites": [["Tm", "4a", 0, 0, 0.25], ["Cu", "4c", 0, 0, 0], ["B", "4b", 0.5, 0, 0.25], ["B", "16k", 0.1175, 0.308, 0.0992], ["O", "8j", 0.1486, 0.3751, 0], ["O", "16k", 0.0639, 0.1556, 0.1119], ["O", "16k", 0.1513, 0.4052, 0.1863]], "relaxed_in": "r²SCAN", "starting_structure": "a measured one from the Crystallography Open Database"}, "values": {"infrared_active_lines": 40, "strongest_line_cm-1": 1375, "its_intensity_km_per_mol": 4113, "total_intensity_km_per_mol": 16513, "highest_polar_longitudinal_frequency_cm-1": 1555, "lines": [{"frequency_cm-1": 75, "symmetry": "B3g", "relative_intensity": null, "raman_active": true, "kinetic_energy": "Tm 81%, O 16%"}, {"frequency_cm-1": 104, "symmetry": "B3u (∥ a)", "relative_intensity": 1, "raman_active": false, "kinetic_energy": "Tm 48%, Cu 37%"}, {"frequency_cm-1": 108, "symmetry": "B2u (∥ b)", "relative_intensity": 0, "raman_active": false, "kinetic_energy": "Cu 62%, O 38%"}, {"frequency_cm-1": 111, "symmetry": "B2g", "relative_intensity": null, "raman_active": true, "kinetic_energy": "Tm 87%"}, {"frequency_cm-1": 123, "symmetry": "B3g", "relative_intensity": null, "raman_active": true, "kinetic_energy": "O 89%"}, {"frequency_cm-1": 133, "symmetry": "B1g", "relative_intensity": null, "raman_active": true, "kinetic_energy": "Tm 87%"}, {"frequency_cm-1": 137, "symmetry": "B2u (∥ b)", "relative_intensity": 0, "raman_active": false, "kinetic_energy": "Tm 53%, Cu 25%, O 18%"}, {"frequency_cm-1": 145, "symmetry": "B3u (∥ a)", "relative_intensity": 2, "raman_active": false, "kinetic_energy": "O 49%, Cu 37%"}, {"frequency_cm-1": 161, "symmetry": "B1u (∥ c)", "relative_intensity": 0, "raman_active": false, "kinetic_energy": "O 72%, Cu 22%"}, {"frequency_cm-1": 162, "symmetry": "B2u (∥ b)", "relative_intensity": 0, "raman_active": false, "kinetic_energy": "O 66%, Cu 28%"}, {"frequency_cm-1": 166, "symmetry": "B2g", "relative_intensity": null, "raman_active": true, "kinetic_energy": "O 84%, B 16%"}, {"frequency_cm-1": 186, "symmetry": "B3g", "relative_intensity": null, "raman_active": true, "kinetic_energy": "O 78%, Tm 18%"}, {"frequency_cm-1": 192, "symmetry": "Au", "relative_intensity": null, "raman_active": false, "kinetic_energy": "Cu 50%, O 44%"}, {"frequency_cm-1": 194, "symmetry": "B3u (∥ a)", "relative_intensity": 0, "raman_active": false, "kinetic_energy": "Cu 66%, O 28%"}, {"frequency_cm-1": 199, "symmetry": "B1g", "relative_intensity": null, "raman_active": true, "kinetic_energy": "O 96%"}, {"frequency_cm-1": 201, "symmetry": "B1u (∥ c)", "relative_intensity": 3, "raman_active": false, "kinetic_energy": "Tm 54%, O 31%"}, {"frequency_cm-1": 202, "symmetry": "Ag", "relative_intensity": null, "raman_active": true, "kinetic_energy": "O 83%, B 17%"}, {"frequency_cm-1": 212, "symmetry": "B3u (∥ a)", "relative_intensity": 4, "raman_active": false, "kinetic_energy": "O 80%"}, {"frequency_cm-1": 213, "symmetry": "B2g", "relative_intensity": null, "raman_active": true, "kinetic_energy": "O 68%, B 22%"}, {"frequency_cm-1": 216, "symmetry": "Au", "relative_intensity": null, "raman_active": false, "kinetic_energy": "O 66%, Cu 27%"}, {"frequency_cm-1": 219, "symmetry": "B2g", "relative_intensity": null, "raman_active": true, "kinetic_energy": "O 95%"}, {"frequency_cm-1": 226, "symmetry": "B1u (∥ c)", "relative_intensity": 0, "raman_active": false, "kinetic_energy": "O 80%"}, {"frequency_cm-1": 226, "symmetry": "B2u (∥ b)", "relative_intensity": 1, "raman_active": false, "kinetic_energy": "O 58%, Cu 24%, B 17%"}, {"frequency_cm-1": 229, "symmetry": "Ag", "relative_intensity": null, "raman_active": true, "kinetic_energy": "O 94%"}, {"frequency_cm-1": 234, "symmetry": "B1g", "relative_intensity": null, "raman_active": true, "kinetic_energy": "O 80%, B 20%"}, {"frequency_cm-1": 242, "symmetry": "B3g", "relative_intensity": null, "raman_active": true, "kinetic_energy": "O 79%, B 21%"}, {"frequency_cm-1": 271, "symmetry": "B3u (∥ a)", "relative_intensity": 2, "raman_active": false, "kinetic_energy": "O 92%"}, {"frequency_cm-1": 281, "symmetry": "B1g", "relative_intensity": null, "raman_active": true, "kinetic_energy": "O 87%"}, {"frequency_cm-1": 287, "symmetry": "B2u (∥ b)", "relative_intensity": 0, "raman_active": false, "kinetic_energy": "O 86%"}, {"frequency_cm-1": 305, "symmetry": "Au", "relative_intensity": null, "raman_active": false, "kinetic_energy": "O 81%, B 19%"}, {"frequency_cm-1": 305, "symmetry": "B3u (∥ a)", "relative_intensity": 0, "raman_active": false, "kinetic_energy": "O 71%, Cu 23%"}, {"frequency_cm-1": 312, "symmetry": "B1u (∥ c)", "relative_intensity": 0, "raman_active": false, "kinetic_energy": "Cu 47%, O 41%"}, {"frequency_cm-1": 319, "symmetry": "B2u (∥ b)", "relative_intensity": 6, "raman_active": false, "kinetic_energy": "O 56%, Cu 28%"}, {"frequency_cm-1": 325, "symmetry": "B1g", "relative_intensity": null, "raman_active": true, "kinetic_energy": "O 80%"}, {"frequency_cm-1": 330, "symmetry": "Ag", "relative_intensity": null, "raman_active": true, "kinetic_energy": "O 82%, B 18%"}, {"frequency_cm-1": 337, "symmetry": "B3u (∥ a)", "relative_intensity": 0, "raman_active": false, "kinetic_energy": "O 85%"}, {"frequency_cm-1": 372, "symmetry": "B3g", "relative_intensity": null, "raman_active": true, "kinetic_energy": "O 83%, B 17%"}, {"frequency_cm-1": 381, "symmetry": "B2u (∥ b)", "relative_intensity": 0, "raman_active": false, "kinetic_energy": "O 83%"}, {"frequency_cm-1": 408, "symmetry": "Ag", "relative_intensity": null, "raman_active": true, "kinetic_energy": "O 99%"}, {"frequency_cm-1": 410, "symmetry": "Au", "relative_intensity": null, "raman_active": false, "kinetic_energy": "O 71%, Cu 19%"}, {"frequency_cm-1": 423, "symmetry": "B2g", "relative_intensity": null, "raman_active": true, "kinetic_energy": "O 74%, B 25%"}, {"frequency_cm-1": 424, "symmetry": "B1g", "relative_intensity": null, "raman_active": true, "kinetic_energy": "O 76%, B 24%"}, {"frequency_cm-1": 484, "symmetry": "B1u (∥ c)", "relative_intensity": 0, "raman_active": false, "kinetic_energy": "O 74%, B 22%"}, {"frequency_cm-1": 502, "symmetry": "B3u (∥ a)", "relative_intensity": 0, "raman_active": false, "kinetic_energy": "O 83%"}, {"frequency_cm-1": 505, "symmetry": "Ag", "relative_intensity": null, "raman_active": true, "kinetic_energy": "O 84%, B 16%"}, {"frequency_cm-1": 509, "symmetry": "B1g", "relative_intensity": null, "raman_active": true, "kinetic_energy": "O 85%"}, {"frequency_cm-1": 523, "symmetry": "B1u (∥ c)", "relative_intensity": 8, "raman_active": false, "kinetic_energy": "O 67%, B 31%"}, {"frequency_cm-1": 523, "symmetry": "B2g", "relative_intensity": null, "raman_active": true, "kinetic_energy": "O 75%, B 25%"}, {"frequency_cm-1": 542, "symmetry": "Au", "relative_intensity": null, "raman_active": false, "kinetic_energy": "O 73%, B 27%"}, {"frequency_cm-1": 546, "symmetry": "B3g", "relative_intensity": null, "raman_active": true, "kinetic_energy": "O 74%, B 25%"}, {"frequency_cm-1": 559, "symmetry": "B2u (∥ b)", "relative_intensity": 2, "raman_active": false, "kinetic_energy": "O 82%, B 17%"}, {"frequency_cm-1": 576, "symmetry": "Ag", "relative_intensity": null, "raman_active": true, "kinetic_energy": "O 81%, B 19%"}, {"frequency_cm-1": 602, "symmetry": "B2g", "relative_intensity": null, "raman_active": true, "kinetic_energy": "O 73%, B 26%"}, {"frequency_cm-1": 606, "symmetry": "B1u (∥ c)", "relative_intensity": 13, "raman_active": false, "kinetic_energy": "O 78%, B 18%"}, {"frequency_cm-1": 607, "symmetry": "B3g", "relative_intensity": null, "raman_active": true, "kinetic_energy": "O 73%, B 27%"}, {"frequency_cm-1": 613, "symmetry": "Au", "relative_intensity": null, "raman_active": false, "kinetic_energy": "O 70%, B 27%"}, {"frequency_cm-1": 638, "symmetry": "B2u (∥ b)", "relative_intensity": 3, "raman_active": false, "kinetic_energy": "O 75%, B 24%"}, {"frequency_cm-1": 640, "symmetry": "B1g", "relative_intensity": null, "raman_active": true, "kinetic_energy": "O 77%, B 23%"}, {"frequency_cm-1": 654, "symmetry": "Au", "relative_intensity": null, "raman_active": false, "kinetic_energy": "O 71%, B 28%"}, {"frequency_cm-1": 663, "symmetry": "B3u (∥ a)", "relative_intensity": 11, "raman_active": false, "kinetic_energy": "B 80%, O 20%"}, {"frequency_cm-1": 687, "symmetry": "B2g", "relative_intensity": null, "raman_active": true, "kinetic_energy": "B 64%, O 36%"}, {"frequency_cm-1": 691, "symmetry": "B3g", "relative_intensity": null, "raman_active": true, "kinetic_energy": "B 84%, O 16%"}, {"frequency_cm-1": 698, "symmetry": "B1u (∥ c)", "relative_intensity": 2, "raman_active": false, "kinetic_energy": "B 64%, O 36%"}, {"frequency_cm-1": 705, "symmetry": "Ag", "relative_intensity": null, "raman_active": true, "kinetic_energy": "B 51%, O 49%"}, {"frequency_cm-1": 744, "symmetry": "B2u (∥ b)", "relative_intensity": 0, "raman_active": false, "kinetic_energy": "B 67%, O 33%"}, {"frequency_cm-1": 745, "symmetry": "B3u (∥ a)", "relative_intensity": 2, "raman_active": false, "kinetic_energy": "O 80%, B 20%"}, {"frequency_cm-1": 753, "symmetry": "Au", "relative_intensity": null, "raman_active": false, "kinetic_energy": "B 53%, O 47%"}, {"frequency_cm-1": 764, "symmetry": "B1g", "relative_intensity": null, "raman_active": true, "kinetic_energy": "B 62%, O 38%"}, {"frequency_cm-1": 797, "symmetry": "Ag", "relative_intensity": null, "raman_active": true, "kinetic_energy": "O 84%, B 16%"}, {"frequency_cm-1": 823, "symmetry": "B2u (∥ b)", "relative_intensity": 5, "raman_active": false, "kinetic_energy": "O 77%, B 22%"}, {"frequency_cm-1": 827, "symmetry": "B1g", "relative_intensity": null, "raman_active": true, "kinetic_energy": "O 80%, B 20%"}, {"frequency_cm-1": 864, "symmetry": "B2g", "relative_intensity": null, "raman_active": true, "kinetic_energy": "B 58%, O 42%", "motion": "stretches B–O"}, {"frequency_cm-1": 865, "symmetry": "B1u (∥ c)", "relative_intensity": 14, "raman_active": false, "kinetic_energy": "B 64%, O 36%", "motion": "stretches B–O"}, {"frequency_cm-1": 871, "symmetry": "B3u (∥ a)", "relative_intensity": 8, "raman_active": false, "kinetic_energy": "O 70%, B 29%"}, {"frequency_cm-1": 933, "symmetry": "B3g", "relative_intensity": null, "raman_active": true, "kinetic_energy": "B 64%, O 35%", "motion": "stretches B–O"}, {"frequency_cm-1": 938, "symmetry": "Ag", "relative_intensity": null, "raman_active": true, "kinetic_energy": "O 79%, B 21%"}, {"frequency_cm-1": 962, "symmetry": "B2u (∥ b)", "relative_intensity": 38, "raman_active": false, "kinetic_energy": "B 55%, O 45%", "motion": "stretches B–O"}, {"frequency_cm-1": 981, "symmetry": "B1g", "relative_intensity": null, "raman_active": true, "kinetic_energy": "B 56%, O 44%", "motion": "stretches B–O"}, {"frequency_cm-1": 1002, "symmetry": "B3u (∥ a)", "relative_intensity": 17, "raman_active": false, "kinetic_energy": "B 64%, O 36%", "motion": "stretches B–O"}, {"frequency_cm-1": 1032, "symmetry": "B1u (∥ c)", "relative_intensity": 65, "raman_active": false, "kinetic_energy": "O 74%, B 26%", "motion": "stretches B–O"}, {"frequency_cm-1": 1034, "symmetry": "B2g", "relative_intensity": null, "raman_active": true, "kinetic_energy": "O 73%, B 27%", "motion": "stretches B–O"}, {"frequency_cm-1": 1079, "symmetry": "B3g", "relative_intensity": null, "raman_active": true, "kinetic_energy": "O 86%", "motion": "stretches B–O"}, {"frequency_cm-1": 1099, "symmetry": "Au", "relative_intensity": null, "raman_active": false, "kinetic_energy": "O 100%", "motion": "stretches B–O"}, {"frequency_cm-1": 1244, "symmetry": "B2u (∥ b)", "relative_intensity": 20, "raman_active": false, "kinetic_energy": "B 80%, O 20%", "motion": "stretches B–O"}, {"frequency_cm-1": 1250, "symmetry": "B3g", "relative_intensity": null, "raman_active": true, "kinetic_energy": "B 57%, O 43%", "motion": "stretches B–O"}, {"frequency_cm-1": 1253, "symmetry": "B1g", "relative_intensity": null, "raman_active": true, "kinetic_energy": "B 83%, O 17%", "motion": "stretches B–O"}, {"frequency_cm-1": 1254, "symmetry": "B1u (∥ c)", "relative_intensity": 52, "raman_active": false, "kinetic_energy": "B 58%, O 41%", "motion": "stretches B–O"}, {"frequency_cm-1": 1261, "symmetry": "B2g", "relative_intensity": null, "raman_active": true, "kinetic_energy": "B 59%, O 41%", "motion": "stretches B–O"}, {"frequency_cm-1": 1266, "symmetry": "Au", "relative_intensity": null, "raman_active": false, "kinetic_energy": "B 57%, O 43%", "motion": "stretches B–O"}, {"frequency_cm-1": 1293, "symmetry": "B3u (∥ a)", "relative_intensity": 0, "raman_active": false, "kinetic_energy": "B 70%, O 29%", "motion": "stretches B–O"}, {"frequency_cm-1": 1319, "symmetry": "B2g", "relative_intensity": null, "raman_active": true, "kinetic_energy": "B 70%, O 30%", "motion": "stretches B–O"}, {"frequency_cm-1": 1324, "symmetry": "B3g", "relative_intensity": null, "raman_active": true, "kinetic_energy": "B 71%, O 29%", "motion": "stretches B–O"}, {"frequency_cm-1": 1329, "symmetry": "B1u (∥ c)", "relative_intensity": 3, "raman_active": false, "kinetic_energy": "B 68%, O 32%", "motion": "stretches B–O"}, {"frequency_cm-1": 1366, "symmetry": "B3u (∥ a)", "relative_intensity": 15, "raman_active": false, "kinetic_energy": "B 72%, O 28%", "motion": "stretches B–O"}, {"frequency_cm-1": 1366, "symmetry": "Ag", "relative_intensity": null, "raman_active": true, "kinetic_energy": "B 68%, O 32%", "motion": "stretches B–O"}, {"frequency_cm-1": 1375, "symmetry": "B2u (∥ b)", "relative_intensity": 100, "raman_active": false, "kinetic_energy": "B 73%, O 27%", "motion": "stretches B–O"}, {"frequency_cm-1": 1395, "symmetry": "Ag", "relative_intensity": null, "raman_active": true, "kinetic_energy": "B 68%, O 32%", "motion": "stretches B–O"}, {"frequency_cm-1": 1449, "symmetry": "Au", "relative_intensity": null, "raman_active": false, "kinetic_energy": "B 66%, O 34%", "motion": "stretches B–O"}, {"frequency_cm-1": 1468, "symmetry": "B1g", "relative_intensity": null, "raman_active": true, "kinetic_energy": "B 71%, O 29%", "motion": "stretches B–O"}]}, "ground_state": {"method": "r²SCAN", "program": "our DFT code", "energy_above_hull_meV_per_atom": 22, "magnetic_order_without_4f_moments": "ferromagnetic", "kind_of_order_is_decided_in_this_method": false}, "notes_on_the_results": {"notes": ["The Born charges, as means over directions and each element's atoms, are 3.90 for Tm, 1.90 for Cu, 2.43 for B and −1.80 for O. A line's dipole needn't follow from the mean Born charges, since their principal values run from 0.98 to 3.25 for B and from −3.02 to −0.78 for O.", "The remaining notes are on the crystal's structure and ground state.", "The crystal's relaxation began in space group Iba2 with 34 atoms in the primitive cell, and ended within 0.03 Å of the higher symmetry of space group Ibam.", "The magnetic order is undecided, since the lowest states are too close to rank with confidence.", "The gap depends on the order: in r²SCAN and on the same k-points, another state, with opposed spins and no net moment, has a gap that is 0.12 eV wider.", "Without a U, the gap in r²SCAN of a compound with moments on an open d shell can be several times too narrow."]}, "run_times": {"this_property": ["Our DFT code, r²SCAN finite-difference Γ-point phonons with their ground state (34 atoms, 72 k-points, spin-polarised): 28 min on 16 vCPUs (AMD EPYC).", "Our DFT code, r²SCAN single point with Berry-phase polarisation, 52 runs (34 atoms, 5×5×5 k-mesh, spin-polarised): 19 to 70 s each on 16 vCPUs, summing to 46 min.", "Our DFT code, HSE06 single point (34 atoms, 16 k-points, spin-polarised): 3.2 min on 16 vCPUs (AMD EPYC).", "Our DFT code, HSE06 DFPT permittivity and Born charges with their ground state (34 atoms, 16 k-points, spin-polarised): 16 min on 32 vCPUs (AMD EPYC).", "Together these used 29 vCPU-hours."]}}